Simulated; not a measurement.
{"property": "XPS core-level shifts at a defect", "host": "wurtzite ZnO", "formula": "ZnO", "space_group": "P6_3mc", "defect": "N on a site of O next to an interstitial Zn", "symbol": "N_O–Zn_i(+1)", "charge": 1, "series": ["Core-level shifts of N in wurtzite ZnO", "Core-level shifts of the host's atoms around a guest on a site of O next to an interstitial Zn in wurtzite ZnO"], "method": "Every value is calculated by DFT, and not measured, in the plane-wave PAW program VASP 6.6.1. The cell has 140 sites, on a lattice from r²SCAN in our DFT code, with one mean-value k-point, a cutoff of 410 eV, a finer grid for the density than usual and the PAW files N, O and Zn. The start is the lowest state of this charge in an earlier search of many sites, shapes and spins, in r²SCAN and HSE06. Its relaxation is in the meta-GGA r²SCAN, as a closed shell. That state's bonds, charges and core levels are used to choose at most three atoms, within 5.5 Å of the defect. On that structure, r²SCAN, the screened hybrid HSE06 and the GGA PBEsol give each one's binding energy as the difference of two total energies (ΔSCF), without and with a whole core hole. Its electron leaves the cell, the valence electrons relax, and the atoms and the other core electrons are held. The hole has no spin, and there is no spin–orbit coupling. Such an energy holds a constant of the PAW file, so only its shift is given, from a reference in the same supercell. Our own code aligns each cell with the perfect one by its far atoms' core levels, and takes out the potential of a charged defect's images, as Kumagai and Oba's point charges (Phys. Rev. B 89, 195205) in the crystal's calculated static permittivity. Bader charges are from critic2, with the smooth valence density summed in the whole density's basins, so they can differ from all-electron ones. The warm-ups start from neutral atoms' density, which in a charged cell draws a harmless warning from VASP's mixer (BRMIX).", "definitions": "A positive shift is to a higher binding energy. It's that between two peaks of one sample, with one Fermi level, in the limit of few defects. A defect that moves the Fermi level also moves all the peaks together, which isn't counted. A charged defect's own potential is counted, with no screening by free carriers or by a nearby defect of the other sign. The initial-state part is from the Kohn–Sham core level in the ground state, and the screening part is the rest, which is negative where the electrons screen the hole better than at the reference. The final state is the one that an SCF with a closed shell reached, and there are no satellites, widths or intensities. Few atoms lie beside a dilute defect, so a shift doesn't show that its peak could be seen. A small v is a vacancy.", "lab_check": "This method missed its lab check, whose mark was a mean miss of 25%. On 36 shifts of a host's atom with one or two known bonds changed, r²SCAN's mean miss was 0.63 eV, or 56% of the measured shifts' mean size (59% in HSE06 and 52% in PBEsol). Of the 34 that were measured at 0.3 eV or more, it gave 33 the right sign and 1 almost no shift, but it gave the smaller shift of Si–H in silicon the wrong sign. All are lines of O, C, Si, Ge or As, so no metal's line was checked, and none was measured at a lone defect in a bulk crystal. They are of the same bond at a surface, at an interface or in a film, where its strain, screening and charge differ. Our shift was too large in 13 of the 14 where our defect was charged (mostly O–H), and too small in 15 of the 22 where it was neutral. On 6 shifts between two forms of a guest, mostly in heavily doped or implanted samples, r²SCAN's mean miss was 2.55 eV (89%), with every sign right. Most of that miss is from two shifts in SiO₂ between forms of opposite charge, which it made about 2.5 times too large.", "known_error": "In our tests in r²SCAN, a cell about twice as large moved 35 shifts at 16 charged defects by a mean 0.02 eV (1.5% of their mean size) and at most 0.08, and 12 shifts at 6 neutral ones by a mean 0.04 eV (6%) and at most 0.15, at a deep defect in silicon. A cutoff of 600 eV with harder PAW files for the light elements moved 20 shifts by a mean 0.01 eV (0.7%). Like atoms' core levels in the perfect cells differ by up to 0.04 eV, and mostly by under 0.01, so a shift of under 0.1 eV means little. Searching 61 defects again, with three times the random moves, found a lower state at 7 of their 183 stable charges (4%).", "lines": [{"line": "N 1s", "atom": "N1", "which": "the defect's own N", "neighbours_in_r²SCAN": "5 Zn at 1.94 to 2.03 Å", "Bader_charge_in_r²SCAN_e": -1.5, "against": "the line of N_O(-1) in the same crystal", "shift_eV": {"r²SCAN": 1.82, "HSE06": 1.94, "PBEsol": 1.71}, "agreement_between_methods": "The three methods agree on the sign. They span 0.23 eV, or 13% of their mean size.", "parts_in_r²SCAN_eV": {"initial_state": 1.83, "screening": -0.01}, "alignment_and_images_included_in_r²SCAN_eV": 0.79, "reference_sites_in_r²SCAN": [{"neighbours": "4 Zn at 1.91 Å", "Bader_charge_e": -1.48}]}, {"line": "Zn 2p", "atom": "Zn2", "which": "part of the defect itself, on no site of Zn's own or sharing one", "neighbours_in_r²SCAN": "4 O at 1.92 to 2.32 Å, 1 N at 2.03 Å and 5 Zn at 2.42 to 2.72 Å", "Bader_charge_in_r²SCAN_e": 1.16, "against": "the line of Zn in the perfect crystal", "shift_eV": {"r²SCAN": 1.36, "HSE06": 1.38, "PBEsol": 1.24}, "agreement_between_methods": "The three methods agree on the sign. They span 0.14 eV, or 11% of their mean size.", "parts_in_r²SCAN_eV": {"initial_state": 1.74, "screening": -0.38}, "alignment_and_images_included_in_r²SCAN_eV": 0.42, "reference_sites_in_r²SCAN": [{"neighbours": "4 O at 1.97 to 1.98 Å", "Bader_charge_e": 1.27}]}, {"line": "O 1s", "atom": "O9", "which": "of the O at and around the defect, the one with the largest initial-state shift, which is on or near a site of its own, 2.3 Å from the nearest part of the defect", "neighbours_in_r²SCAN": "5 Zn at 2.01 to 2.32 Å", "Bader_charge_in_r²SCAN_e": -1.29, "against": "the line of O in the perfect crystal", "shift_eV": {"r²SCAN": 0.57, "HSE06": 0.63, "PBEsol": 0.53}, "agreement_between_methods": "The three methods agree on the sign. They span 0.10 eV, or 17% of their mean size.", "parts_in_r²SCAN_eV": {"initial_state": 0.78, "screening": -0.21}, "alignment_and_images_included_in_r²SCAN_eV": 0.4, "reference_sites_in_r²SCAN": [{"neighbours": "4 Zn at 1.97 to 1.98 Å", "Bader_charge_e": -1.27}]}], "structure_in_r²SCAN": {"shape": "One N lies on a 4-fold site of O, with 5 Zn at 1.94 to 2.03 Å. One Zn lies between the sites, with 4 O at 1.92 to 2.32 Å, 1 N at 2.03 Å and 5 Zn at 2.42 to 2.72 Å. Those two atoms are 2.03 Å apart. Of the host's other atoms, these have drawn together: Zn–Zn from 3.21 to 2.65 Å, Zn–O from 3.23 to 2.25 Å and Zn–Zn from 3.21 to 2.66 Å. Of the host's other atoms, these have drawn apart: Zn–O from 1.98 to 3.19 Å.", "largest_force_eV_per_Å": 0.03, "triplet_above_the_closed_shell_at_this_structure_and_k_point_eV": 1.98, "nearest_and_most_shifted_atoms": {"columns": "atom, x, y and z (Å from the defect's middle), Bader charge (e), and initial-state shift (eV; N 1s, O 1s and Zn 2p) from its own site in the perfect crystal, or for one of the defect's own atoms from its reference", "rows": ["N1 0.519 0.496 -0.719 -1.50 +1.83", "Zn2 -0.518 -0.496 0.719 +1.16 +1.74", "O3 0.557 -1.260 2.114 -1.27 +0.37", "Zn4 0.866 -1.384 -1.055 +1.15 +1.42", "Zn5 2.144 1.427 -0.122 +1.23 +0.28", "Zn6 -1.029 1.676 -0.333 +1.20 +0.90", "Zn7 0.595 0.663 -2.725 +1.22 +0.64", "O8 -0.961 1.412 1.790 -1.29 +0.61", "O9 -2.457 -1.268 1.722 -1.29 +0.78", "O10 -0.980 -2.200 -0.780 -1.28 +0.71", "Zn11 -2.734 -1.316 -0.295 +1.25 +0.93", "Zn12 0.733 0.679 2.678 +1.25 +0.71", "Zn13 -1.014 -2.373 2.625 +1.26 +0.61", "O14 -2.641 0.583 -0.802 -1.27 +0.46", "Zn15 -2.628 0.582 2.502 +1.27 +0.55", "O16 0.671 -1.344 -3.292 -1.30 +0.60", "Zn17 -1.056 -2.272 -2.843 +1.26 +0.68"]}, "references": {"N_O(-1)": "One N lies on a 4-fold site of O, with 4 Zn at 1.91 Å."}, "primitive_cell_Å": ["3.2354 0.0000 0.0000", "-1.6177 2.8020 0.0000", "0.0000 0.0000 5.2115"], "supercell_matrix": [[2, 4, -1], [1, -3, -1], [-4, -3, -1]], "nearest_image_Å": 12.4}, "run_times": ["r²SCAN relaxation in VASP, with core levels and a triplet's single point, 2 runs (140 to 141 atoms): 582 to 761 s each on 16 vCPUs (AMD EPYC).", "r²SCAN relaxation of the perfect cell in VASP, with core levels (140 atoms): 606 s on 16 vCPUs (AMD EPYC).", "r²SCAN single point in VASP, and its Bader charges in critic2, 3 runs (140 to 141 atoms): 384 to 525 s each on 16 vCPUs (AMD EPYC).", "r²SCAN single points without a core hole and with each, in VASP, from a semilocal warm-up, 4 runs (140 to 141 atoms): 648 to 2,046 s each on 16 vCPUs (AMD EPYC).", "HSE06 single point without a core hole, in VASP, from a semilocal warm-up, 3 runs (140 to 141 atoms): 999 to 2,170 s each on 16 vCPUs (AMD EPYC, Intel Xeon).", "HSE06 single point with a core hole, in VASP, from a semilocal warm-up, 6 runs (140 to 141 atoms): 1,057 to 1,996 s each on 16 vCPUs (AMD EPYC, Intel Xeon).", "PBEsol single points without a core hole and with each, in VASP, from a semilocal warm-up, 4 runs (140 to 141 atoms): 468 to 740 s each on 16 vCPUs (AMD EPYC).", "PBEsol single point without a core hole, in VASP, from a semilocal warm-up (140 atoms): 241 s on 16 vCPUs (AMD EPYC)."]}